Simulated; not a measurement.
{"formula": "AsI3", "space_group": "R-3", "property": "relaxed structure and ground state", "method": {"name": "PBEsol", "program": "dft", "in_general": "The crystal is relaxed with density functional theory in a plane-wave PAW code, using PBEsol, a GGA functional, with spin. DFT starts from a learned potential's guess (PET-MAD or PET-OMat) where that lies near the starting structure, and from the starting structure too where the guess goes far. A few collinear magnetic orders are tried wherever a moment survives, and the relaxation keeps the starting symmetry unless such an order lowers it. All this is at 0 K, for perfectly ordered crystals, without zero-point energy, spin–orbit coupling, a Hubbard U or long-range dispersion forces.", "caveats": ["Spin–orbit coupling, which is left out, may narrow this gap. In our tests on 207 iodides, pooled over methods from PBE and r²SCAN to hybrids and G₀W₀, it took 0.2 eV off the gap in the median, and up to 0.5."]}, "values": {"volume_Å3_per_atom": 36.49, "density_g_per_cm3": 5.18, "formation_energy_eV_per_atom": -0.198, "band_gap_eV": 2.02, "least_direct_gap_eV": 2.04, "magnetic_order": "none"}, "structure": {"cell": {"a": 7.08, "c": 20.17}, "sites": [["As", "6c", 0, 0, 0.1681], ["I", "18f", 0.0124, 0.3311, 0.751]], "relaxed_in": "PBEsol", "starting_structure": "a measured one from the Crystallography Open Database", "before_relaxation": {"space_group": "R-3", "cell": {"a": 7.208, "c": 21.436}, "sites": [["As", "6c", 0, 0, 0.1985], ["I", "18f", 0, 0.3182, 0.7489]]}}, "measured": ["Measured at an unlisted temperature: a = 7.208 Å and c = 21.436 Å (Trotter, Zeitschrift für Kristallographie 121, 81, 1965; COD 9008097). The relaxed volume is 9.2% smaller. In the measured cell, the relaxed fractional coordinates put every atom within 0.66 Å of its measured place."], "notes_on_the_results": {"notes": ["Relaxed AsI₃: space group R-3, 8 atoms in the primitive cell, 36.49 Å³ per atom, 5.18 g/cm³", "Neighbours: As has 6 I (3 at 2.82 and 3 at 2.87 Å) [AsI₆ octahedron]. I has 2 As at 2.82 and 2.87 Å (92° apart).", "The strongest bonds, judged by their lengths, form layers, and the shortest contact between those is I–I at 4.12 Å.", "DFT ends in this structure from a learned potential's guess, which lay near the starting structure.", "Formation energy: −0.198 eV per atom, from grey As (space group R-3m) and solid I₂ (space group Cmce).", "Magnetism: no moments survive from a start with parallel spins.", "Band gap (PBEsol): 2.02 eV, indirect, from a point near k = (0.2, −0.17, 0.67) to a point near k = (0.29, −0.14, 0.26). At their nearest, the two edges' k-points lie 0.17 Å⁻¹ apart. The least direct gap is 2.04 eV, at a point near k = (0.27, −0.15, 0.34). Spin–orbit coupling, which is left out, may narrow this gap. In our tests on 207 iodides, pooled over methods from PBE and r²SCAN to hybrids and G₀W₀, it took 0.2 eV off the gap in the median, and up to 0.5. Here k is in the reciprocal axes of the conventional cell."]}, "run_times": {"this_calculation": ["PBEsol single point (8 atoms, 32 k-points, spin-polarised): 5 s on 4 vCPUs (AMD EPYC).", "PBEsol relaxation, 2 runs (8 atoms): 6 s (50 k-points, 5 steps) and 8 s (32 k-points, 8 steps) on 4 vCPUs (AMD EPYC).", "PBEsol relaxation (8 atoms, 162 k-points, 2 steps): 7 s on 16 vCPUs (AMD EPYC).", "PBEsol single point with band energies, 5 runs (8 atoms, 50 k-points): from 6 s (bands at 37 k-points) to 9 s (bands at 76 k-points) on 4 vCPUs (AMD EPYC), summing to 35 s.", "Together these used 5.5 vCPU-minutes."]}}